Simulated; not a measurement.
{"formula": "LaY4S6", "space_group": "Cmcm", "property": "band gap", "method": {"name": "HSE06, without phonons or spin–orbit coupling", "program": "dft", "known_error": "In our tests HSE06 closed several narrow gaps, of up to 0.3 eV, and an optical one of 0.75 eV. A zero can also be false where the real crystal has a lower symmetry."}, "notes": ["The calculation keeps the crystal's symmetry, so it could miss a gap that needs orbitals or charges to order, or atoms to pair."], "structure": {"cell": {"a": 3.914, "b": 12.897, "c": 19.899}, "sites": [["La", "4c", 0, 0.1563, 0.25], ["Y", "8f", 0, 0.0927, 0.6261], ["Y", "8f", 0, 0.3604, 0.5401], ["S", "4a", 0, 0, 0], ["S", "4c", 0, 0.8187, 0.25], ["S", "8f", 0, 0.2684, 0.0885], ["S", "8f", 0, 0.4544, 0.664]], "relaxed_in": "r²SCAN", "starting_structure": "a calculated one from the Alexandria database"}, "values": {"band_gap_eV": 0.0}, "ground_state": {"method": "r²SCAN", "program": "dft", "energy_above_hull_meV_per_atom": 14, "band_gap_eV": 0.0, "magnetic_order": "none"}, "run_times": {"this_property": ["HSE06 single point with band energies (22 atoms, 40 k-points, bands at 10 k-points): 37 s on 32 vCPUs (AMD EPYC)."]}}